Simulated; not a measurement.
{"formula": "FeW(PO4)2", "space_group": "P2_1/m", "property": "a calculation that gave no result", "of": {"calculation": "magnetocrystalline anisotropy", "settings": {"functional": "r2SCAN", "self-consistent": false}}, "method": {"name": "magnetocrystalline anisotropy, for the crystal as relaxed in r²SCAN+U (U = 2.5 eV on Fe and 3 eV on W)", "program": "dft"}, "notes": ["The remaining notes are on the crystal's structure and ground state.", "The gap in r²SCAN+U may be too narrow, but a U on Mo or W can also open a gap in a crystal that is really a metal.", "The magnetic orders were compared without spin–orbit coupling, which is strong on W, and can change which is lowest.", "r²SCAN+U can choose the wrong magnetic order, or give one to a crystal that really has none."], "caution": "The crystal's structure or ground state is in some doubt; see the notes after the results.", "structure": {"cell": {"a": 4.902, "b": 5.916, "c": 9.954, "beta": 92.96}, "sites": [["Fe", "2e", 0.0671, 0.25, 0.2253], ["W", "2e", 0.4234, 0.25, 0.7203], ["P", "2e", 0.6093, 0.25, 0.4151], ["P", "2e", 0.8638, 0.25, 0.9089], ["O", "2e", 0.1603, 0.25, 0.8732], ["O", "2e", 0.304, 0.25, 0.3924], ["O", "2e", 0.6943, 0.25, 0.5638], ["O", "2e", 0.8385, 0.25, 0.0582], ["O", "4f", 0.2562, 0.5441, 0.6583], ["O", "4f", 0.2992, 0.5519, 0.1642]], "relaxed_in": "r²SCAN+U (U = 2.5 eV on Fe and 3 eV on W)", "starting_structure": "a calculated one from the Materials Project"}, "ground_state": {"method": "r²SCAN+U", "program": "dft", "energy_above_hull_meV_per_atom": 54, "magnetic_order": "antiferromagnetic"}, "notes_on_the_results": {"notes": ["The anisotropy is not settled, since the spins' response to spin–orbit coupling comes out unstable. An unstable response may be the method's fault, or the calculated collinear order may be no minimum.", "The remaining notes are on the crystal's structure and ground state.", "The lowest calculated mixture of competing phases rests on the fitted energy of W, with which that metal's compounds are usually off by 0.1 eV for each of its atoms, and seldom by over 0.3. Alloys and other metal-rich compounds of W are left out in r²SCAN+U, and one of them might lower the mixture."]}, "run_times": {"this_calculation": ["r²SCAN single point with force-theorem magnetic anisotropy, stopped by an error, 3 runs (24 atoms, 36 k-points, spin-polarised): 68 s to 2.6 min each on 16 vCPUs (AMD EPYC), summing to 5.2 min."]}}